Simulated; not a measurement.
{"formula": "Cu5GaP", "space_group": "P4/mmm", "property": "relaxed structure and formation energy", "method": {"name": "r²SCAN", "program": "dft", "known_error": "On alloys and other crystals with few anions or none in our tests, it missed measured formation enthalpies by 0.05 eV per atom and volumes by 1.5% on average. Its competing phases and elements may have used any of our builds. Put on one zero, their energies agreed within 0.13 meV per atom in nine of ten, but about one magnetic run in fifty ended in another state."}, "notes": ["A learned potential took the relaxation's first steps, and DFT finished it. No distortion of lower symmetry was looked for, except any that an order of spins or orbitals brings, so the crystal may be unstable against one.", "The hull is built from a list of measured and predicted phases of these elements, in the same method. Most of those were relaxed by a learned potential and then loosely by DFT, which in a few left the potential's cell as it was.", "In our tests the cohesive energies of 22 transition metals missed by 0.4 eV per atom on average, and a compound carries its elements' errors in proportion.", "The states at the Fermi level are averaged over about 0.1 eV.", "A label such as Cu1 counts that element's sites, in the structure's order.", "The formation energy is relative to fcc Cu, α-Ga and black P (measured enthalpies usually start from red P or else from white P, which lies higher).", "Our list of phases has no other structure of this formula, so none was compared."], "values": {"formation_energy_eV_per_atom": -0.079, "energy_above_hull_meV_per_atom": 72, "cohesive_energy_eV_per_atom": 3.75, "band_gap_eV": 0.0, "states_at_fermi_level_per_eV_per_atom": 0.29, "unenhanced_sommerfeld_coefficient_mJ_per_K2_per_mol_of_atoms": 0.68, "density_g_per_cm3": 7.8, "volume_Å3_per_atom": 12.73, "magnetic_order": "none", "dimensions_of_bonding": 3, "is_polar": false, "nearest_neighbours_Å": {"Cu–P": 2.33, "Cu–Cu": 2.57, "Cu–Ga": 2.57}, "neighbours": {"Cu1": "8 Cu at 2.57 Å and 4 Ga at 2.70 Å", "Cu2": "2 P at 2.33 Å (110° apart), 7 Cu (2 at 2.57, 1 at 2.67 and 4 at 2.70 Å) and 2 Ga at 2.57 Å", "Ga": "12 Cu (8 at 2.57 and 4 at 2.70 Å) [cuboctahedron]", "P": "8 Cu at 2.33 Å [PCu₈ cube]"}, "shortest_distances_of_other_pairs_Å": {"Ga–Ga": 3.82}, "lowest_mixture_of_other_formulas": [{"formula": "Cu", "share_of_atoms": 0.714}, {"formula": "GaP", "space_group": "F-43m", "share_of_atoms": 0.286, "formation_energy_eV_per_atom": -0.526, "structure_is_from": "the Materials Project"}], "energy_above_that_mixture_meV_per_atom": 72}, "structure": {"cell": {"a": 3.821, "c": 6.102}, "sites": [["Cu", "1a", 0, 0, 0], ["Cu", "4i", 0, 0.5, 0.2809], ["Ga", "1c", 0.5, 0.5, 0], ["P", "1b", 0, 0, 0.5]], "relaxed_in": "r²SCAN", "before_relaxation": {"source": "a calculated one from the Alexandria database", "space_group": "P4/mmm", "cell": {"a": 3.838, "c": 6.26}, "sites": [["Cu", "1a", 0, 0, 0], ["Cu", "4i", 0, 0.5, 0.2831], ["Ga", "1c", 0.5, 0.5, 0], ["P", "1b", 0, 0, 0.5]]}}, "notes_on_the_results": {"notes": ["No lower state came from starting with parallel spins."]}, "run_times": {"relaxation_and_ground_state": ["The learned potential PET-MAD, first guess at the structure, which DFT may not use (7 atoms): 17 s on 4 vCPUs (AMD EPYC).", "r²SCAN single point, 5 runs (7 atoms): from 7 s (384 k-points, light settings) to 12 s (384 k-points, spin-polarised, light settings) on 4 vCPUs (AMD EPYC), summing to 51 s.", "r²SCAN relaxation (7 atoms, 392 k-points, 7 steps): 14 s on 4 vCPUs (AMD EPYC).", "r²SCAN single point with band energies (7 atoms, 500 k-points, bands at 233 k-points): 15 s on 4 vCPUs (AMD EPYC).", "Together these used 6.5 vCPU-minutes."]}}